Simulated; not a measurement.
{"case": "O as an interstitial at the interface of NiGe(010) on Ge(001)", "method": "The results below are calculated by density functional theory, and not measured. Each follows the name of its functional. The learned potential PET-MAD relaxed 303 starting structures. From its lowest, the roomiest holes and displacements of the best, r²SCAN in our DFT code (PAW, 500 eV, Gaussian smearing of 0.1 eV) relaxed 38 to 0.02 eV/Å on a shifted 3×3 k-mesh, and gave the listed sites' values on 5×5. The slab has a dipole correction. Its two ends are held, at the distance that PET-MAD's relaxation or else the clean cell gave, unless r²SCAN's stress across it was over 0.3 GPa and so reset that. HSE06, also in our DFT code, ran on the whole cell at r²SCAN's structures. Its value is its difference from r²SCAN on 2×2, added to r²SCAN's. Taking that on 2×2 with another shift instead moves the energies and shifts that are given by up to 0.08 eV. For 5 of HSE06's sites our DFT code warned that a state with a gap or unpaired electrons might lie lower, which wasn't pursued. Band edges are the bulk crystal's in the same functional, placed in the cell by the potential at its atoms. For the lower density, only each region's lowest site, and any undistorted rival of a distorted one, were relaxed again by r²SCAN in a wider cell, with spin where they had it and values on 3×3. The meshes leave a change of under about 0.03 eV between the densities unresolved. A site has spin only where a moment is given. Nothing has spin–orbit coupling.", "check_against_measurements": "This method failed its check against measurements: r²SCAN missed 14 segregation and partition energies at silicides and germanides by 0.46 eV (root mean square), against 0.28 eV for guessing zero, though nearly all of those rest on one study each and about half weren't at equilibrium. Its shifts at the lowest site missed 22 measured changes in the effective barrier, mostly at unknown densities of dopant, by 0.26 eV, against 0.29 eV for guessing no change, and had the right sign for only 11 of the 15 that were 0.1 eV or more. No measurement tested the segregation energy from the semiconductor's interior, which site is lowest, the barriers themselves, or any value in HSE06 or at the lower density.", "numerical_checks": "In 24 cases at contacts, r²SCAN single points in VASP came within 0.08 eV of our DFT code's for one segregation energy each and any shift, and a finer k-mesh moved those by up to 0.04 eV. A longer search found no lower site for that energy but for a form of Se in Si that only a dense sheet can take. A slab thinner by a fifth moved four dopants' energies at one contact by up to 0.07 eV from the semiconductor's interior and 0.13 eV from the metal's.", "limits": "This is one ordered interface at 0 K, with one dopant atom in each cell. It has no steps, dislocations, vacancies, clusters or second phases, which can dominate a real sample, and nothing tests whether so much of the dopant would dissolve.", "interface": "Calculated figures here are r²SCAN's, unless another method is named. NiGe (MnP type, space group Pnma, with a = 5.31, b = 3.45 and c = 5.80 Å before straining) is laid with its (010) face on Ge(001), and its [0 0 1] direction along the semiconductor's [1 0 0]. The semiconductor has r²SCAN's own lattice, and the contact is strained to fit it, by −2.2% along that direction and +6.9% across it. This orientation was picked because it fits a small cell, and needn't be the one in which a real film grows. The Ge ends in a plane of 4 Ge. The next plane has 2 Ge, and the one over it 4 Ni and 4 Ge. At the interface, 2 Ge lie off the contact's own sites, and are counted with it. The bonds from the semiconductor to the contact, up to 1.2 times the sum of the covalent radii, are 6 Ge–Ni of 2.45 to 2.54 Å and 4 Ge–Ge of 2.48 to 2.53 Å. The slab has 30 Å of the semiconductor under 16 Å of the contact. The contact's far face is held on the strained crystal's sites, and is bare. Hydrogen closes every bond of the semiconductor's far face. The learned potential PET-MAD searched over where each crystal ends and how the two lie, with single atoms of Ni and Ge added or removed, and r²SCAN relaxed 10 of its lowest structures. The lowest of those was taken. Short anneals with that potential then found no lower arrangement of the same atoms. The search may have missed a lower structure, and kept only abrupt ones, so any mixing or further reaction of the two crystals is left out. The structure wasn't compared with a measured one.", "definitions": "The segregation energy is that of the cell with O on the lowest site found at the interface, less that with it on the lowest found in one side's interior, both as an interstitial. It is negative where the dopant prefers the interface, which reaches from about 3.9 Å under the boundary to 4.3 Å over it. The boundary is the height at which Ge, below, meets NiGe. The energies in sites count from that lowest site at the interface. Every cell is neutral and has one dopant, so in an interior too the dopants form a sheet. Its carriers can pass to the other side, 1 to 2 nm away, so that reference isn't a bulk crystal's at a set Fermi level. The shift is the doped cell's barrier for electrons less the clean cell's, from the electrostatic potential at the deep atoms of each side, so that it includes any band bending in the first 1 to 2 nm. The barrier for holes changes by as much the other way. A barrier lies between the Fermi level and a band edge of bulk Ge, and is negative where the Fermi level is in that band. O was also tried in place of Ge or Ni, with DFT only where the potential put that near the lowest. Sites that replace different atoms are compared at the chemical potentials that the crystals Ge and NiGe set.", "warnings": ["HSE06 had a coarse k-mesh here, on which other contacts' shifts were up to about 0.1 eV off.", "Some of these results are doubtful; see the notes after them."], "dopant_density_in_1e14_per_cm2": 1.55, "segregation_energy_eV": {"from the interior of Ge": {"r2SCAN": -0.43, "HSE06": -0.4}, "from the interior of NiGe": {"r2SCAN": -1.63, "HSE06": -1.91}}, "electron_barrier_shift_eV": {"r2SCAN": -0.04, "HSE06": -0.05}, "lowest_site_at_the_interface": {"relaxed_in": "r2SCAN", "place": "the interface", "sort": "as an interstitial", "height_over_the_boundary_A": -1.2, "neighbours": "2 Ge at 1.78 Å"}, "partition_energy_eV": {"inside NiGe less inside Ge": {"r2SCAN": 1.19, "HSE06": 1.51}}, "barriers_eV": {"r2SCAN": {"clean": {"for electrons": 0.35, "for holes": 0.01}, "doped": {"for electrons": 0.31, "for holes": 0.05}}, "HSE06": {"clean": {"for electrons": 0.64, "for holes": 0.11}, "doped": {"for electrons": 0.59, "for holes": 0.16}}}, "at_a_lower_density_in_r2SCAN": {"dopant_density_in_1e14_per_cm2": 0.78, "segregation_energy_eV": {"from the interior of Ge": -0.45, "from the interior of NiGe": -1.63}, "electron_barrier_shift_eV": -0.02, "neighbours_at_the_interface": "2 Ge at 1.78 Å"}, "over_all_sorts_of_site_in_r2SCAN": {"lowest_sort": {"at the interface": "in place of Ge", "inside Ge": "as an interstitial", "inside NiGe": "in place of Ni"}, "segregation_energy_eV": {"from the interior of Ge": -0.73, "from the interior of NiGe": -1.35}, "electron_barrier_shift_eV": 0.06}, "sites": [{"relaxed_in": "r2SCAN", "place": "the interior of Ge", "sort": "as an interstitial", "height_over_the_boundary_A": -17.3, "neighbours": "2 Ge at 1.77 to 1.78 Å", "counts_as_the_interface": false, "energy_eV": {"r2SCAN": 0.44}}, {"relaxed_in": "r2SCAN", "place": "the interior of Ge", "sort": "as an interstitial", "height_over_the_boundary_A": -14.7, "neighbours": "2 Ge at 1.77 to 1.78 Å", "counts_as_the_interface": false, "energy_eV": {"r2SCAN": 0.43, "HSE06": 0.4}}, {"relaxed_in": "r2SCAN", "place": "the interface", "sort": "as an interstitial", "height_over_the_boundary_A": -1.4, "neighbours": "2 Ge at 1.77 to 1.80 Å", "counts_as_the_interface": true, "energy_eV": {"r2SCAN": 0.03, "HSE06": 0.03}, "electron_barrier_shift_eV": {"r2SCAN": 0.02, "HSE06": 0.03}}, {"relaxed_in": "r2SCAN", "place": "the interface", "sort": "as an interstitial", "height_over_the_boundary_A": -1.2, "neighbours": "2 Ge at 1.78 Å", "counts_as_the_interface": true, "energy_eV": {"r2SCAN": 0.0, "HSE06": 0.0}, "electron_barrier_shift_eV": {"r2SCAN": -0.04, "HSE06": -0.05}}, {"relaxed_in": "r2SCAN", "place": "the interface", "sort": "as an interstitial", "height_over_the_boundary_A": -0.1, "neighbours": "2 Ge at 1.82 to 1.92 Å and 1 Ni at 2.01 Å", "counts_as_the_interface": true, "energy_eV": {"r2SCAN": 0.1}, "electron_barrier_shift_eV": {"r2SCAN": -0.07}}, {"relaxed_in": "r2SCAN", "place": "the first atomic layer of NiGe", "sort": "in place of Ge", "height_over_the_boundary_A": 0.2, "neighbours": "2 Ge at 1.80 to 1.89 Å", "replaces_atom": 101, "moved_off_that_site_A": 0.9, "counts_as_the_interface": true, "energy_eV": {"r2SCAN": -0.3, "HSE06": -0.2}, "electron_barrier_shift_eV": {"r2SCAN": 0.06, "HSE06": 0.07}}, {"relaxed_in": "r2SCAN", "place": "the interface", "sort": "as an interstitial", "height_over_the_boundary_A": 0.3, "neighbours": "3 Ge at 1.86 to 1.89 Å", "counts_as_the_interface": true, "energy_eV": {"r2SCAN": 0.21}, "electron_barrier_shift_eV": {"r2SCAN": -0.03}}, {"relaxed_in": "r2SCAN", "place": "the first atomic layer of NiGe", "sort": "in place of Ge", "height_over_the_boundary_A": 0.6, "neighbours": "2 Ge at 1.89 to 1.90 Å and 1 Ni at 2.09 Å", "replaces_atom": 101, "moved_off_that_site_A": 0.7, "counts_as_the_interface": true, "energy_eV": {"r2SCAN": -0.22}, "electron_barrier_shift_eV": {"r2SCAN": 0.03}}, {"relaxed_in": "r2SCAN", "place": "the interior of NiGe", "sort": "as an interstitial", "height_over_the_boundary_A": 6.7, "neighbours": "1 Ge at 1.80 Å and 3 Ni at 1.93 to 2.01 Å", "counts_as_the_interface": false, "energy_eV": {"r2SCAN": 1.63, "HSE06": 1.91}}, {"relaxed_in": "r2SCAN", "place": "the interior of NiGe", "sort": "in place of Ni", "height_over_the_boundary_A": 10.0, "neighbours": "3 Ge at 1.96 to 2.01 Å and 1 Ni at 2.00 Å", "replaces_atom": 138, "moved_off_that_site_A": 1.3, "counts_as_the_interface": false, "energy_eV": {"r2SCAN": 1.05}}, {"relaxed_in": "r2SCAN", "place": "the interior of NiGe", "sort": "as an interstitial", "height_over_the_boundary_A": 10.0, "neighbours": "1 Ge at 1.80 Å and 3 Ni at 1.93 to 2.02 Å", "counts_as_the_interface": false, "energy_eV": {"r2SCAN": 1.7}}, {"relaxed_in": "r2SCAN", "place": "the interior of NiGe", "sort": "in place of Ni", "height_over_the_boundary_A": 10.0, "neighbours": "3 Ge at 1.88 to 1.93 Å", "replaces_atom": 138, "moved_off_that_site_A": 1.1, "counts_as_the_interface": false, "energy_eV": {"r2SCAN": 1.16}}], "change_in_an_electrons_potential_energy": {"about": "In r²SCAN, with the dopant on that lowest site: the median over the other atoms in slices of 4 Å, against the deep atoms of Ge.", "height_over_the_boundary_A": [-29, -26, -22, -17, -14, -10, -6, -2, 2, 6, 10, 14, 17], "eV": [0.0, 0.0, 0.0, 0.0, 0.0, 0.0, -0.01, 0.0, 0.04, 0.05, 0.04, 0.04, 0.04]}, "structures": {"about": "Cartesian positions in Å, both relaxed in r²SCAN. The doped one has the lowest site at the interface, and began from PET-MAD's relaxed structure. Atoms count from 1.", "cell": [[8.0261, 0.0, 0.0], [0.0, 8.0261, 0.0], [0.0, 0.0, 61.1142]], "boundary_z": 37.95, "held_atoms": [1, 2, 8, 9, 15, 16, 22, 23, 29, 30, 31, 32, 33, 34, 35, 36, 144, 145, 148, 149, 151, 152, 153, 154, 168, 169, 172, 173, 175, 176, 177, 178], "clean": ["Ge 3.985 5.715 7.808", "Ge 5.991 2.055 9.137", "Ge 5.990 4.057 10.553", "Ge 7.996 8.018 11.969", "Ge 7.996 1.998 13.388", "Ge 1.976 6.015 14.808", "Ge 1.975 8.021 16.228", "Ge 3.984 1.701 7.810", "Ge 5.990 6.068 9.138", "Ge 5.990 0.044 10.553", "Ge 7.996 4.005 11.969", "Ge 7.996 6.011 13.388", "Ge 1.976 2.002 14.808", "Ge 1.975 4.008 16.229", "Ge 7.997 5.714 7.810", "Ge 1.977 2.055 9.137", "Ge 1.977 4.057 10.553", "Ge 3.983 8.018 11.969", "Ge 3.983 1.998 13.388", "Ge 5.989 6.015 14.808", "Ge 5.988 8.021 16.229", "Ge 7.997 1.702 7.808", "Ge 1.979 6.068 9.137", "Ge 1.977 0.044 10.552", "Ge 3.983 4.005 11.969", "Ge 3.983 6.011 13.388", "Ge 5.989 2.002 14.808", "Ge 5.988 4.008 16.228", "H 3.984 4.208 7.546", "H 3.985 6.365 6.424", "H 3.985 2.345 6.423", "H 3.983 0.193 7.555", "H 7.997 6.357 6.423", "H 7.998 4.206 7.557", "H 7.997 2.353 6.425", "H 7.997 0.195 7.545", "Ge 3.982 4.007 17.649", "Ge 3.981 6.013 19.071", "Ge 5.987 1.998 20.492", "Ge 5.987 4.005 21.912", "Ge 7.994 8.017 23.334", "Ge 7.992 1.996 24.757", "Ge 1.972 6.005 26.178", "Ge 1.973 8.015 27.591", "Ge 3.988 4.002 29.017", "Ge 3.981 8.020 17.650", "Ge 3.981 2.000 19.071", "Ge 5.987 6.012 20.492", "Ge 5.986 8.018 21.915", "Ge 7.991 4.004 23.335", "Ge 7.992 6.010 24.756", "Ge 1.973 2.000 26.177", "Ge 1.970 4.002 27.607", "Ge 3.969 8.012 29.023", "Ge 7.994 4.007 17.650", "Ge 7.994 6.013 19.071", "Ge 1.974 1.999 20.492", "Ge 1.973 4.005 21.915", "Ge 3.978 8.017 23.335", "Ge 3.979 1.997 24.756", "Ge 5.986 6.013 26.178", "Ge 5.983 8.015 27.607", "Ge 7.982 3.999 29.023", "Ge 7.995 8.020 17.649", "Ge 7.994 2.000 19.071", "Ge 1.974 6.011 20.492", "Ge 1.974 8.018 21.912", "Ge 3.981 4.004 23.334", "Ge 3.979 6.009 24.757", "Ge 5.985 1.992 26.178", "Ge 5.986 4.002 27.591", "Ge 8.001 8.015 29.017", "Ge 3.977 6.003 30.444", "Ge 5.981 1.965 31.864", "Ge 5.987 4.000 33.226", "Ge 0.027 -0.008 34.689", "Ge 7.961 1.966 36.166", "Ge 1.948 5.581 37.628", "Ge 3.978 1.997 30.438", "Ge 5.988 6.033 31.862", "Ge 5.971 8.010 33.342", "Ge 7.919 3.984 34.728", "Ge 8.013 6.022 36.116", "Ge 2.004 2.338 37.580", "Ni 1.621 3.924 39.402", "Ni 3.011 1.467 39.757", "Ge 3.442 7.171 39.843", "Ge 3.871 3.699 39.835", "Ni 1.663 7.897 41.412", "Ni 1.603 3.942 43.043", "Ni 3.154 1.412 42.972", "Ni 3.164 5.394 41.358", "Ge 0.844 5.525 41.235", "Ge 3.316 7.098 43.036", "Ge 3.941 3.741 43.020", "Ge 1.482 2.252 41.350", "Ni 1.658 7.904 44.644", "Ni 3.160 5.394 44.689", "Ge 0.808 5.582 44.674", "Ge 1.494 2.205 44.670", "Ge 5.664 3.999 38.279", "Ge 7.990 1.990 30.444", "Ge 1.968 5.978 31.864", "Ge 1.974 8.013 33.226", "Ge 4.040 4.005 34.689", "Ge 3.948 5.979 36.166", "Ge 5.961 1.568 37.628", "Ge 7.991 6.010 30.438", "Ge 1.975 2.020 31.862", "Ge 1.958 3.997 33.342", "Ge 3.906 7.997 34.728", "Ge 4.000 2.009 36.116", "Ge 6.017 6.352 37.580", "Ni 5.634 7.937 39.402", "Ni 7.024 5.480 39.757", "Ge 7.455 3.158 39.843", "Ge 7.885 7.712 39.835", "Ni 5.676 3.884 41.412", "Ni 5.616 7.955 43.043", "Ni 7.167 5.425 42.972", "Ni 7.177 1.381 41.358", "Ge 4.857 1.512 41.235", "Ge 7.329 3.085 43.036", "Ge 7.954 7.754 43.020", "Ge 5.495 6.265 41.350", "Ni 5.671 3.891 44.644", "Ni 7.173 1.381 44.689", "Ge 4.821 1.569 44.674", "Ge 5.507 6.218 44.670", "Ge 1.651 8.012 38.279", "Ni 5.644 7.931 46.319", "Ni 7.140 5.427 46.346", "Ge 7.312 3.100 46.333", "Ge 7.992 7.752 46.331", "Ni 5.672 3.890 48.016", "Ni 5.629 7.937 49.647", "Ni 7.141 5.429 49.650", "Ni 7.174 1.380 47.969", "Ge 4.839 1.558 47.992", "Ge 7.332 3.082 49.636", "Ge 7.960 7.753 49.637", "Ge 5.490 6.231 47.989", "Ni 5.668 3.887 51.264", "Ni 5.629 7.942 52.956", "Ni 7.132 5.433 52.956", "Ni 7.174 1.377 51.282", "Ge 4.840 1.564 51.323", "Ge 7.310 3.095 52.956", "Ge 7.966 7.765 52.956", "Ge 5.484 6.222 51.320", "Ni 5.661 3.897 54.614", "Ni 7.165 1.387 54.614", "Ge 4.827 1.565 54.614", "Ge 5.484 6.234 54.614", "Ni 1.631 3.918 46.319", "Ni 3.127 1.414 46.346", "Ge 3.299 7.114 46.333", "Ge 3.979 3.739 46.331", "Ni 1.659 7.903 48.016", "Ni 1.616 3.924 49.647", "Ni 3.128 1.416 49.650", "Ni 3.161 5.393 47.969", "Ge 0.826 5.571 47.992", "Ge 3.319 7.095 49.636", "Ge 3.947 3.740 49.637", "Ge 1.477 2.218 47.989", "Ni 1.655 7.900 51.264", "Ni 1.616 3.929 52.956", "Ni 3.119 1.419 52.956", "Ni 3.161 5.390 51.282", "Ge 0.827 5.577 51.323", "Ge 3.296 7.108 52.956", "Ge 3.953 3.752 52.956", "Ge 1.471 2.209 51.320", "Ni 1.648 7.910 54.614", "Ni 3.151 5.400 54.614", "Ge 0.814 5.578 54.614", "Ge 1.470 2.221 54.614"], "doped": ["Ge 3.985 5.715 7.665", "Ge 5.991 2.055 8.995", "Ge 5.998 4.057 10.411", "Ge 8.007 8.017 11.828", "Ge 8.014 1.998 13.248", "Ge 1.996 6.014 14.670", "Ge 2.002 8.020 16.091", "Ge 3.984 1.701 7.667", "Ge 5.990 6.068 8.995", "Ge 5.998 0.044 10.411", "Ge 8.007 4.005 11.829", "Ge 8.013 6.011 13.248", "Ge 1.996 2.001 14.670", "Ge 2.002 4.007 16.091", "Ge 7.998 5.714 7.668", "Ge 1.977 2.055 8.995", "Ge 1.986 4.057 10.411", "Ge 3.994 8.018 11.829", "Ge 4.000 1.998 13.249", "Ge 6.009 6.015 14.670", "Ge 6.016 8.021 16.091", "Ge 7.997 1.702 7.665", "Ge 1.979 6.068 8.995", "Ge 1.986 0.044 10.411", "Ge 3.994 4.004 11.829", "Ge 4.000 6.011 13.248", "Ge 6.009 2.001 14.669", "Ge 6.016 4.007 16.090", "H 3.984 4.208 7.403", "H 3.985 6.365 6.282", "H 3.985 2.345 6.281", "H 3.983 0.193 7.413", "H 7.997 6.357 6.281", "H 7.998 4.206 7.415", "H 7.997 2.353 6.282", "H 7.998 0.195 7.402", "Ge 4.012 4.005 17.512", "Ge 4.018 6.011 18.933", "Ge 6.026 1.997 20.359", "Ge 6.032 4.004 21.780", "Ge 8.046 8.012 23.198", "Ge 8.052 1.991 24.618", "Ge 2.028 6.004 26.053", "Ge 2.031 8.015 27.470", "Ge 4.070 3.987 28.870", "Ge 4.011 8.019 17.513", "Ge 4.018 1.999 18.935", "Ge 6.026 6.010 20.358", "Ge 6.032 8.016 21.782", "Ge 8.041 4.003 23.202", "Ge 8.049 6.009 24.625", "Ge 2.027 1.997 26.050", "Ge 2.034 4.000 27.482", "Ge 4.036 8.016 28.893", "Ge 8.024 4.005 17.513", "Ge 8.030 6.011 18.935", "Ge 2.014 1.998 20.357", "Ge 2.020 4.004 21.781", "Ge 4.026 8.013 23.204", "Ge 4.032 1.994 24.626", "Ge 6.046 6.010 26.048", "Ge 6.048 8.015 27.477", "Ge 8.046 3.995 28.901", "Ge 8.024 8.019 17.514", "Ge 8.030 1.999 18.936", "Ge 2.014 6.008 20.355", "Ge 2.022 8.014 21.775", "Ge 4.028 4.002 23.205", "Ge 4.033 6.008 24.629", "Ge 6.049 1.983 26.036", "Ge 6.062 3.989 27.448", "Ge 8.059 8.014 28.902", "Ge 4.076 5.989 30.283", "Ge 6.049 1.975 31.758", "Ge 6.026 4.012 33.130", "Ge 0.200 -0.076 34.472", "Ge 8.280 1.949 35.849", "Ge 1.979 5.623 37.582", "Ge 4.052 2.001 30.316", "Ge 6.046 6.044 31.757", "Ge 6.067 8.028 33.246", "Ge 7.978 4.058 34.600", "Ge 8.056 6.062 36.050", "Ge 1.995 2.387 37.559", "Ni 1.630 3.956 39.374", "Ni 3.034 1.456 39.725", "Ge 3.351 7.125 39.832", "Ge 3.881 3.709 39.820", "Ni 1.619 7.920 41.381", "Ni 1.583 3.941 43.020", "Ni 3.131 1.410 42.977", "Ni 3.117 5.370 41.359", "Ge 0.800 5.542 41.215", "Ge 3.281 7.095 43.016", "Ge 3.923 3.735 43.014", "Ge 1.486 2.267 41.310", "Ni 1.638 7.906 44.639", "Ni 3.141 5.395 44.677", "Ge 0.793 5.578 44.664", "Ge 1.476 2.214 44.663", "Ge 5.684 3.997 38.243", "Ge 8.058 1.991 30.333", "Ge 2.074 5.939 31.683", "Ge 2.136 7.956 33.036", "Ge 4.081 4.035 34.617", "Ge 3.984 6.008 36.106", "Ge 5.568 1.494 37.792", "Ge 8.052 6.005 30.322", "Ge 2.052 2.013 31.746", "Ge 2.028 4.009 33.219", "Ge 3.991 8.015 34.641", "Ge 3.912 2.041 36.041", "Ge 6.045 6.354 37.540", "Ni 5.537 7.875 39.471", "Ni 6.989 5.505 39.738", "Ge 7.456 3.179 39.806", "Ge 7.829 7.747 39.794", "Ni 5.672 3.878 41.404", "Ni 5.597 7.948 43.047", "Ni 7.142 5.431 42.970", "Ni 7.163 1.400 41.339", "Ge 4.837 1.510 41.260", "Ge 7.320 3.089 43.030", "Ge 7.934 7.763 43.008", "Ge 5.452 6.249 41.358", "Ni 5.654 3.886 44.638", "Ni 7.159 1.382 44.683", "Ge 4.806 1.566 44.671", "Ge 5.486 6.212 44.669", "Ge 1.600 8.052 38.246", "Ni 5.631 7.928 46.311", "Ni 7.127 5.424 46.339", "Ge 7.299 3.099 46.328", "Ge 7.979 7.751 46.326", "Ni 5.660 3.890 48.011", "Ni 5.623 7.938 49.641", "Ni 7.134 5.429 49.649", "Ni 7.163 1.379 47.964", "Ge 4.827 1.557 47.985", "Ge 7.322 3.081 49.632", "Ge 7.954 7.754 49.635", "Ge 5.481 6.230 47.985", "Ni 5.664 3.888 51.263", "Ni 5.629 7.942 52.956", "Ni 7.132 5.433 52.956", "Ni 7.170 1.377 51.280", "Ge 4.837 1.563 51.320", "Ge 7.310 3.095 52.956", "Ge 7.966 7.765 52.956", "Ge 5.482 6.225 51.318", "Ni 5.661 3.897 54.614", "Ni 7.165 1.387 54.614", "Ge 4.827 1.565 54.614", "Ge 5.484 6.234 54.614", "Ni 1.619 3.920 46.324", "Ni 3.111 1.413 46.340", "Ge 3.283 7.110 46.328", "Ge 3.964 3.741 46.328", "Ni 1.649 7.901 48.010", "Ni 1.607 3.922 49.644", "Ni 3.121 1.417 49.649", "Ni 3.152 5.393 47.975", "Ge 0.814 5.572 47.989", "Ge 3.313 7.098 49.635", "Ge 3.941 3.738 49.637", "Ge 1.467 2.215 47.987", "Ni 1.651 7.899 51.263", "Ni 1.616 3.929 52.956", "Ni 3.119 1.420 52.956", "Ni 3.157 5.390 51.277", "Ge 0.823 5.576 51.320", "Ge 3.297 7.108 52.956", "Ge 3.953 3.752 52.956", "Ge 1.466 2.209 51.321", "Ni 1.648 7.910 54.614", "Ni 3.152 5.400 54.614", "Ge 0.814 5.578 54.614", "Ge 1.471 2.221 54.614", "O 6.962 1.148 36.743"]}, "notes_on_the_results": {"warnings": ["At the interface r²SCAN puts O 0.30 eV lower in place of Ge, so the main values aren't those of its lowest site.", "In r²SCAN the Fermi level of the clean cell lies at or past a band edge of Ge. Carriers then limit the shift, which depends on the method's gap and the slab's thickness.", "Inside NiGe, r²SCAN puts O 0.57 eV lower in place of Ni, so the main value from there isn't counted from its lowest site."]}, "run_times": ["r²SCAN relaxation in our DFT code, 45 runs (178 to 179 atoms): 524 to 2,125 s each on 16 vCPUs (AMD EPYC, Intel Xeon).", "search of the dopant's sites with the learned potential PET-MAD (178 atoms): 1,168 s on 16 vCPUs (AMD EPYC).", "r²SCAN single point in our DFT code, 14 runs (2 to 179 atoms): 5 to 317 s each on 16 vCPUs (AMD EPYC, Intel Xeon).", "r²SCAN single point in our DFT code, 15 runs (178 to 179 atoms): 260 to 774 s each on 32 vCPUs (AMD EPYC).", "HSE06 single point in our DFT code, 12 runs (178 to 179 atoms): 338 to 473 s each on 32 vCPUs (AMD EPYC).", "HSE06 single point in our DFT code (2 atoms): 7 s on 16 vCPUs (AMD EPYC).", "r²SCAN relaxation in our DFT code, 5 runs (356 to 357 atoms): 485 to 1,330 s each on 32 vCPUs (AMD EPYC).", "r²SCAN single point in our DFT code, 4 runs (356 to 357 atoms): 541 to 1,700 s each on 60 vCPUs (Intel Xeon).", "r²SCAN band edges of a bulk crystal in our DFT code, 2 runs (2 atoms): 6 to 7 s each on 16 vCPUs (AMD EPYC).", "HSE06 band edges of a bulk crystal in our DFT code (2 atoms): 9 s on 16 vCPUs (AMD EPYC)."]}